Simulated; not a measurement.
{"formula": "NiS2", "space_group": "R-3m", "property": "band gap", "method": {"name": "HSE06, without phonons or spin–orbit coupling, but for the values that name the coupling", "program": "dft", "known_error": "In our tests on eight compounds of Cr, Fe, Co or Ni without moments, HSE06's gap was always wider than the measured one, by 0.5 to 2.3 eV, about as much as it lay above plain r²SCAN's."}, "notes": ["HSE06's band edges were sought on its k-mesh, at points where the ground state's bands lie at or near their edges, and where its own levels pointed to a narrower gap. So a place that symmetry doesn't fix is usually taken from those bands, and is only rough.", "Coordinates of k are in the reciprocal axes of the conventional cell."], "caution": "The crystal's structure or ground state is in some doubt; see the notes after the results.", "values": {"band_gap_eV": 0.55, "gap_type": "indirect", "valence_top_at": "near k = (0.11, 0.08, 0)", "conduction_bottom_at": "near k = (0, 0.25, 1)", "least_direct_gap_eV": 1.05, "least_direct_gap_at": "near k = (0, 0.19, 0.33)", "band_gap_with_spin_orbit_eV": 0.54}, "measured": ["Measured on NiS2 (vaesite, Pa-3): band gap 0.3 eV (300 K, approximate value).", "Measured on NiS2 (cubic pyrite, Pa-3): band gap 0.3 eV (300 K, optical studies).", "Measured on NiS2 (Pa-3): band gap 0.27 eV."], "structure": {"cell": {"a": 3.303, "c": 17.691}, "sites": [["Ni", "3a", 0, 0, 0], ["S", "6c", 0, 0, 0.4002]], "relaxed_in": "r²SCAN+rVV10", "starting_structure": "a calculated one from the Materials Project"}, "ground_state": {"method": "r²SCAN+rVV10", "program": "dft", "energy_above_hull_meV_per_atom": 143, "band_gap_eV": 0.12, "magnetic_order": "none"}, "notes_on_the_results": {"notes": ["The gap with spin–orbit coupling is HSE06's, less the 0.01 eV that the coupling takes from the gap in r²SCAN on this structure.", "The remaining notes are on the crystal's structure and ground state.", "The crystal lies 143 meV per atom above another structure of this formula, a measured one (COD 9008392) in space group Pa-3."]}, "run_times": {"this_property": ["HSE06 single point with band energies (3 atoms, 256 k-points, bands at 4 k-points): 10 s on 16 vCPUs (AMD EPYC).", "HSE06 single point (3 atoms, 256 k-points): 7 s on 16 vCPUs (AMD EPYC).", "r²SCAN single point, 2 runs (3 atoms): 4 s (196 k-points) and 4 s (864 k-points) on 4 vCPUs (AMD EPYC).", "r²SCAN single point with band energies, 3 runs (3 atoms, 400 k-points): from 4 s (bands at 47 k-points) to 7 s (bands at 215 k-points) on 4 vCPUs (AMD EPYC), summing to 15 s.", "r²SCAN+SOC single point with band energies (3 atoms, 256 k-points, with a search for the band edges over many further k-points): 6 s on 4 vCPUs (AMD EPYC).", "Together these used 6.5 vCPU-minutes.", "Of these, the runs added for a study of the band edges with spin–orbit coupling (methods run: r²SCAN, r²SCAN+SOC) used 1.9 vCPU-minutes.", "A calculation may also rest on runs that weren't added for it."]}}